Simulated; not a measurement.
{"formula": "Ge3N4", "space_group": "Fd-3m", "property": "relaxed structure and ground state", "method": {"name": "r²SCAN+D4", "program": "dft", "in_general": "The crystal is relaxed with density functional theory in a plane-wave PAW code, using r²SCAN+D4, with spin. That is r²SCAN, a meta-GGA functional, with the D4 correction for dispersion forces. DFT starts from a learned potential's guess (PET-MAD or PET-OMat) where that lies near the starting structure, and from the starting structure too where the guess goes far. A few collinear magnetic orders are tried wherever a moment survives, and the relaxation keeps the starting symmetry unless such an order lowers it. All this is at 0 K, for perfectly ordered crystals, without zero-point energy, spin–orbit coupling or a Hubbard U. D4 adds an attraction between pairs of atoms, whose strength goes by their elements, their numbers of neighbours and their estimated charges, and a term for triples. For many elements the pairs' strength can change abruptly with the number of neighbours, which put steps of up to 40 meV per atom in the energies of their measured crystals as we scaled the cells. Such steps turned up with Be, Na, Mg, K, Ca, Cr, Mn, Fe, Co, Ni, Rb, Sr, Tc, Ru, Pd, In, Sn, Cs, Ba, Eu, Re, Os, Tl and Pb, though seldom with some of them. Smaller ones, of up to about 7 meV per atom, also turned up with some of the other elements, most often Mo and W."}, "values": {"volume_Å3_per_atom": 9.82, "density_g_per_cm3": 6.62, "formation_energy_eV_per_atom": -0.138, "band_gap_eV": 2.71, "least_direct_gap_eV": 2.74, "magnetic_order": "none"}, "structure": {"origin_choice": 2, "cell": {"a": 8.193}, "sites": [["Ge", "8a", 0.125, 0.125, 0.125], ["Ge", "16d", 0.5, 0.5, 0.5], ["N", "32e", 0.258, 0.258, 0.258]], "relaxed_in": "r²SCAN+D4", "starting_structure": "a calculated one from the Materials Project", "before_relaxation": {"space_group": "Fd-3m", "origin_choice": 2, "cell": {"a": 8.312}, "sites": [["Ge", "8a", 0.125, 0.125, 0.125], ["Ge", "16d", 0.5, 0.5, 0.5], ["N", "32e", 0.2582, 0.2582, 0.2582]]}}, "notes_on_the_results": {"notes": ["Relaxed Ge₃N₄: space group Fd-3m, 14 atoms in the primitive cell, 9.82 Å³ per atom, 6.62 g/cm³", "Neighbours: Ge1 has 4 N at 1.89 Å [GeN₄ tetrahedron]. Ge2 has 6 N at 1.98 Å [GeN₆ octahedron, angles 86 to 94°]. N has 4 Ge (1 at 1.89 and 3 at 1.98 Å). The shortest Ge–Ge distance is 2.90 Å.", "Formation energy: −0.138 eV per atom, from Ge (space group Fd-3m) and N₂ molecules.", "Magnetism: no moments survive from a start with parallel spins.", "Band gap (r²SCAN+D4): 2.71 eV, indirect, from a point near k = (0.55, 0.55, 0) to Γ. The least direct gap is 2.74 eV, at Γ. Here k is in the reciprocal axes of the conventional cell."]}, "run_times": {"this_calculation": ["r²SCAN+D4 single point, 2 runs (14 atoms): 12 s (7×7×7 k-mesh) and 17 s (4×4×4 k-mesh, spin-polarised) on 4 vCPUs (AMD EPYC).", "r²SCAN+D4 relaxation (14 atoms, 4×4×4 k-mesh, 4 steps): 20 s on 4 vCPUs (AMD EPYC).", "r²SCAN+D4 single point with band energies, 2 runs (14 atoms, 4×4×4 k-mesh): 4 s (bands at 9 k-points) and 7 s (bands at 33 k-points) on 4 vCPUs (AMD EPYC).", "Together these used 4.0 vCPU-minutes."]}}